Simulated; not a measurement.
{"formula": "NiFeIrO6", "space_group": "P-31c", "property": "orbital make-up of the electronic states", "method": {"name": "r²SCAN+U (U = 2.4 eV on Ni and 2.5 eV on Fe), with Löwdin's projections of the states", "program": "our DFT code", "known_error": "In our tests on eleven compounds of Cr to Ni, VASP's U, which acts on other orbitals than our DFT code's, gave the d states 1 to 9 points more of the valence edge, in one made the lowest empty state another band's, and moved the d states' centre up by up to 0.4 eV and the anion's p down by up to 0.6 in the five where those were compared, while another choice of orbitals often changes a share by 10 to 60% of itself."}, "notes": ["Our DFT code projects the states on free atoms' orbitals, made orthogonal by Löwdin's method, and our own script averages over energy, so counts and shares are approximate.", "A shell's centre is the mean energy of the middle 80% of its filled states, over all its element's atoms, and its marks are the means around their 10% and 90% points. Its count includes its share of the bonds, so a formally empty shell has one too.", "What a shell has below the lowest energy that is counted, as in the 2s bands of N, O and F, is left out, so its count can be short.", "Energies are from the Fermi level, and states are counted down to −12 eV. A shell may have gaps between its marks, so its centre is a mean and needn't be a level. Weight in a distant band can pull a mark far out, and the centre too.", "The U lowers the filled states of the shell that it acts on and raises the empty ones, so these figures depend on its size.", "Densities of states are of both spins, and are converged to about 5%, except beside narrow peaks and in dips. Those at the Fermi level are averaged over about 0.1 eV, so beside a steep edge they take in its tail.", "The rest of the states lies in shells that aren't named, such as most elements' outer s, or in no orbital, as between the atoms. Most metals' empty p shells aren't projected on, so their neighbours' counts and shares take in part of that weight.", "These states are calculated without spin–orbit coupling, which would split Ir 5d.", "The remaining notes are on the crystal's structure and ground state.", "The magnetic orders were compared without spin–orbit coupling, which is strong on Ir, and can change which is lowest.", "r²SCAN+U can choose the wrong magnetic order, or give one to a crystal that really has none."], "caution": "The crystal's structure or ground state is in some doubt; see the notes after the results.", "structure": {"cell": {"a": 5.008, "c": 8.592}, "sites": [["Ni", "2b", 0, 0, 0], ["Fe", "2c", "1/3", "2/3", 0.25], ["Ir", "2d", "2/3", "1/3", 0.25], ["O", "12i", 0.0115, 0.3529, 0.6275]], "relaxed_in": "r²SCAN+U (U = 2.4 eV on Ni and 2.5 eV on Fe)", "starting_structure": "a calculated one from the Alexandria database"}, "values": {"filled_shells": {"Ni 3d": {"electrons_per_atom": 8.1, "centre_eV": -3.18, "lower_mark_eV": -5.7, "upper_mark_eV": -1.4}, "Fe 3d": {"electrons_per_atom": 5.6, "centre_eV": -5.94, "lower_mark_eV": -7.7, "upper_mark_eV": -1.9}, "Ir 5d": {"electrons_per_atom": 6.0, "centre_eV": -5.49, "lower_mark_eV": -7.6, "upper_mark_eV": -1.1}, "O 2p": {"electrons_per_atom": 4.9, "centre_eV": -3.59, "lower_mark_eV": -7.0, "upper_mark_eV": -1.0}}, "states_at_the_fermi_level_per_eV_per_atom": 0.36, "mean_states_per_eV_per_atom_in_ranges_from_the_fermi_level": {"−1.5 to 0 eV": 0.59, "−0.3 to 0 eV": 0.36, "0 to 0.3 eV": 0.52, "0 to 1.5 eV": 0.3}, "shares_at_the_fermi_level_percent": {"O 2p": 61, "Ir 5d": 28, "Fe 3d": 6, "Ni 3d": 3, "the rest": 3}, "states_at_the_fermi_level_per_eV_per_atom_of_its_element": {"Ni 3d": 0.099, "Fe 3d": 0.19, "Ir 5d": 0.9, "O 2p": 0.33}}, "ground_state": {"method": "r²SCAN+U", "program": "our DFT code", "energy_above_hull_meV_per_atom": 139, "magnetic_order": "ferrimagnetic"}, "notes_on_the_results": {"notes": ["Within 1.5 eV of the Fermi level the density of states, per eV and atom and averaged over about 0.1 eV, is highest (0.93) at −0.90 eV. Within 1.5 eV of the Fermi level it is lowest (0.000) at the upper end of that range.", "The remaining notes are on the crystal's structure and ground state.", "The electrons with a U may settle in several states, and this is the lowest that a search found in this cell.", "The crystal comes out as a metal with its U, which suits insulators: a U favours moments, and an order of charges or orbitals that would open a gap can be missed."]}, "run_times": {"this_property": ["Our DFT code, r²SCAN+U single point with density of states (18 atoms, 256 k-points, 1,800-point k-mesh for the density of states, spin-polarised): 35 s on 16 vCPUs (AMD EPYC)."]}}